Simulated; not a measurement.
{"formula": "C13H11ClF3NO2", "space_group": "P-1", "property": "Bader charges", "method": {"name": "r²SCAN+rVV10, with Bader's analysis of the density", "program": "our DFT code", "known_error": "In our tests on over 100 crystals, our DFT code's and VASP's mean charges of an element differed by 0.01 e in the median, and by about 0.3 e at most, in perchlorates, where our DFT code's match a calculation with all the electrons."}, "notes": ["Sites are numbered by element in the order of the structure's list, and are given only where an element's atoms differ by 0.05 e or more.", "A Bader charge is not an oxidation state: in a salt it's usually smaller, and in an alloy it also counts how the atoms share the space.", "Our own script averages the atoms' charges, and gives any maximum of the density on a bond between two like atoms of a non-metal or metalloid to those atoms.", "The remaining notes are on the crystal's structure and ground state.", "In a crystal of molecules, the gap in r²SCAN+rVV10 was typically 35 to 45% narrower than by G₀W₀ in our tests."], "structure": {"cell": {"a": 8.114, "b": 9.148, "c": 9.295, "alpha": 63.65, "beta": 79.99, "gamma": 89.07}, "sites": [["C", "2i", 0.0502, 0.273, 0.2139], ["C", "2i", 0.1016, 0.6296, 0.8112], ["C", "2i", 0.2016, 0.804, 0.0636], ["C", "2i", 0.2059, 0.0955, 0.8537], ["C", "2i", 0.2168, 0.6782, 0.359], ["C", "2i", 0.2194, 0.9292, 0.8948], ["C", "2i", 0.2243, 0.2123, 0.6925], ["C", "2i", 0.2491, 0.8161, 0.1891], ["C", "2i", 0.2464, 0.885, 0.7663], ["C", "2i", 0.262, 0.1666, 0.5671], ["C", "2i", 0.2724, 1.0023, 0.6044], ["C", "2i", 0.4093, 0.6513, 0.8088], ["C", "2i", 0.4319, 0.4812, 0.8299], ["H", "2i", 0.0323, 0.1721, 0.337], ["H", "2i", 0.075, 0.2196, 0.129], ["H", "2i", 0.1576, 0.353, 0.1952], ["H", "2i", 0.1426, 0.6858, 0.093], ["H", "2i", 0.1778, 0.1331, 0.9498], ["H", "2i", 0.2078, 0.3389, 0.6656], ["H", "2i", 0.2811, 0.2572, 0.4406], ["H", "2i", 0.2999, 0.9645, 0.508], ["H", "2i", 0.3557, 0.3909, 0.9426], ["H", "2i", 0.3954, 0.4659, 0.7298], ["H", "2i", 0.4359, 0.5393, 0.168], ["O", "2i", 0.0976, 0.4863, 0.84], ["O", "2i", 0.4731, 0.2601, 0.2036], ["N", "2i", 0.25, 0.715, 0.7999], ["Cl", "2i", 0.3495, 0.9832, 0.1834], ["F", "2i", 0.1134, 0.7198, 0.4633], ["F", "2i", 0.1468, 0.543, 0.366], ["F", "2i", 0.3589, 0.6363, 0.4209]], "relaxed_in": "r²SCAN+rVV10", "starting_structure": "a measured one from the Crystallography Open Database"}, "values": {"mean_charges_e": {"C": 0.39, "H": 0.07, "O": -1.22, "N": -1.27, "Cl": -0.17, "F": -0.68}, "charges_of_unlike_sites_e": {"C1": -0.03, "C2": 1.45, "C3": 0.04, "C4": -0.02, "C5": 1.87, "C6": 0.02, "C7": -0.01, "C8": 0.06, "C9": 0.33, "C10": -0.02, "C11": -0.01, "C12": 1.42, "C13": -0.02, "H1": 0.07, "H2": 0.06, "H3": 0.06, "H4": 0.13, "H5": 0.06, "H6": 0.07, "H7": 0.08, "H8": 0.08, "H9": 0.09, "H10": 0.08, "H11": 0.03}, "mean_basin_volumes_Å3": {"C": 9.1, "H": 6.1, "O": 16.4, "N": 11.3, "Cl": 27.6, "F": 14.8}}, "ground_state": {"method": "r²SCAN+rVV10", "program": "our DFT code", "energy_above_hull_meV_per_atom": 291, "magnetic_order": "none"}, "notes_on_the_results": {"notes": ["The remaining notes are on the crystal's structure and ground state.", "Its volume ends 9% smaller than in the measured structure from which it began. The calculation leaves out thermal and zero-point expansion."]}, "run_times": {"this_property": ["Our DFT code, r²SCAN+rVV10 single point with Bader charges (62 atoms, 64 k-points): 26 s on 16 vCPUs (AMD EPYC)."]}}